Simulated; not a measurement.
{"formula": "Mg4Ir3Zn", "space_group": "I4/mmm", "property": "orbital make-up of the electronic states", "method": {"name": "r²SCAN, with Löwdin's projections of the states", "program": "our DFT code", "known_error": "In our tests on 61 crystals, our DFT code and VASP agreed within 0.05 eV on a centre and 1 point on a share nine times in ten, but another choice of orbitals often changes a share by 10 to 60% of itself, and typically moves a centre by 0.1 eV, or by 0.3 for an early metal's d and 0.7 for a metal's p."}, "notes": ["Our DFT code projects the states on free atoms' orbitals, made orthogonal by Löwdin's method, and our own script averages over energy, so counts and shares are approximate.", "A shell's centre is the mean energy of the middle 80% of its filled states, over all its element's atoms, and its marks are the means around their 10% and 90% points. Its count includes its share of the bonds, so a formally empty shell has one too.", "In our tests against measurement (in arXiv:1505.05245 and arXiv:2007.11150), r²SCAN put the d states of Zn and Cd 1.6 to 3.2 eV too high.", "Energies are from the Fermi level, and states are counted down to −12 eV, or −17 for Zn 3d. A shell may have gaps between its marks, so its centre is a mean and needn't be a level. Weight in a distant band can pull a mark far out, and the centre too.", "Densities of states are of both spins, and are converged to about 5%, except beside narrow peaks and in dips. Those at the Fermi level are averaged over about 0.1 eV, so beside a steep edge they take in its tail.", "These states are calculated without spin–orbit coupling, which would split Ir 5d."], "caution": "Some of these results are doubtful; see the notes after them.", "structure": {"cell": {"a": 4.447, "c": 12.198}, "sites": [["Mg", "8g", 0, 0.5, 0.1295], ["Ir", "2a", 0, 0, 0], ["Ir", "4e", 0, 0, 0.2506], ["Zn", "2b", 0, 0, 0.5]], "relaxed_in": "r²SCAN", "starting_structure": "a calculated one from the Alexandria database"}, "values": {"filled_shells": {"Ir 5d": {"electrons_per_atom": 8.7, "centre_eV": -2.08, "lower_mark_eV": -3.8, "upper_mark_eV": -0.8}, "Zn 3d": {"electrons_per_atom": 10.0, "centre_eV": -7.52, "lower_mark_eV": -7.6, "upper_mark_eV": -7.5}}, "states_at_the_fermi_level_per_eV_per_atom": 0.25, "mean_states_per_eV_per_atom_in_ranges_from_the_fermi_level": {"−1.5 to 0 eV": 0.95, "−0.3 to 0 eV": 0.32, "0 to 0.3 eV": 0.24, "0 to 1.5 eV": 0.27}, "shares_at_the_fermi_level_percent": {"Ir 5d": 45, "the rest": 55}, "states_at_the_fermi_level_per_eV_per_atom_of_its_element": {"Ir 5d": 0.3, "Zn 3d": 0.004}}, "ground_state": {"method": "r²SCAN", "program": "our DFT code", "energy_above_hull_meV_per_atom": 70, "magnetic_order": "none"}, "notes_on_the_results": {"notes": ["Within 1.5 eV of the Fermi level the density of states, per eV and atom and averaged over about 0.1 eV, is highest (1.93) at −1.05 eV. It stays above half of that from −1.48 to −0.83 eV. Within 1.5 eV of the Fermi level it is lowest (0.23) at +0.50 eV.", "The rest of the states lies in shells that aren't named, such as most elements' outer s, or in no orbital, as between the atoms. At the Fermi level it is so large that the named shells are a poor description. Most metals' empty p shells aren't projected on, so their neighbours' counts and shares take in part of that weight."]}, "run_times": {"this_property": ["Our DFT code, r²SCAN single point with density of states (8 atoms, 9×9×9 k-mesh, 16×16×16 k-mesh for the density of states): 12 s on 16 vCPUs (Intel Xeon)."]}}